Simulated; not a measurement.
{"formula": "LiMgScBr6", "space_group": "P-31c", "property": "spin–orbit splittings at the band edges", "method": {"name": "r²SCAN with spin–orbit coupling", "program": "dft", "known_error": "In our tests on 11 semiconductors with no atom heavier than tellurium, r²SCAN's split-off energies were typically 5% under the measured ones (in Carrier and Wei, arXiv:cond-mat/0403409), while its gaps are usually too narrow, and its spin splittings have had only one test against measurement (Sakano et al., arXiv:1205.3005)."}, "notes": ["The bands, and so the gap, were made self-consistent with spin–orbit coupling, with no atom moved.", "The crystal has an inversion, which with time reversal keeps every level twofold, so no band's spins are split.", "The remaining notes are on the crystal's structure and ground state.", "The gap of a halide in r²SCAN+rVV10 is typically 25 to 35% too narrow, by our tests."], "caution": "Some of these results are doubtful; see the notes after them.", "structure": {"cell": {"a": 6.656, "c": 12.3}, "sites": [["Li", "2b", 0, 0, 0], ["Mg", "2c", "1/3", "2/3", 0.25], ["Sc", "2d", "2/3", "1/3", 0.25], ["Br", "12i", 0.0017, 0.3459, 0.6272]], "relaxed_in": "r²SCAN+rVV10", "starting_structure": "a calculated one from the Alexandria database"}, "values": {"r²SCAN_gap_without_the_coupling_eV": 3.32, "r²SCAN_gap_with_the_coupling_eV": 3.21, "valence_top_at": "Γ", "conduction_bottom_at": "M", "valence_spin_splitting_meV": 0, "valence_spin_splitting_coefficient_α_eV_Å": 0, "conduction_spin_splitting_meV": 0, "conduction_spin_splitting_coefficient_α_eV_Å": 0}, "ground_state": {"method": "r²SCAN+rVV10", "program": "dft", "energy_above_hull_meV_per_atom": 23, "magnetic_order": "none"}, "notes_on_the_results": {"notes": ["Without the coupling, the valence edge at Γ has three levels within 160 meV. With it, the second pair of levels there lies 144 meV lower than the first, and the third 265 meV lower. The closest fit to one threefold level has a split-off energy of 155 meV. That doesn't count as a value, since without the coupling another level lies only 81 meV beyond them, and may be among those pairs.", "Without the coupling, the conduction edge isn't a threefold level that lies clear of the other bands, so it gets no split-off energy."]}, "run_times": {"this_property": ["r²SCAN single point, 2 runs (18 atoms): 11 s (32 k-points) and 24 s (108 k-points) on 4 vCPUs (Intel Xeon).", "r²SCAN single point with band energies, 2 runs (18 atoms, 32 k-points): 8 s (bands at 35 k-points) and 10 s (bands at 30 k-points) on 16 vCPUs (Intel Xeon).", "r²SCAN single point with band energies (18 atoms, 32 k-points, bands at 8 k-points): 10 s on 4 vCPUs (Intel Xeon).", "r²SCAN+SOC single point with band energies (18 atoms, 32 k-points, with a search for the band edges over many further k-points): 7 s on 16 vCPUs (AMD EPYC).", "Together these used 9.7 vCPU-minutes."]}}